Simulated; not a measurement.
{"formula": "AgBr", "space_group": "Fm-3m", "property": "sound speeds, the Debye temperature, and rough estimates of the thermal conductivity", "method": {"name": "Christoffel's equation for sound, starting from the crystal as relaxed in rev-vdW-DF2", "program": "VASP 6.6.1", "run_in": "rev-vdW-DF2", "by_quantity": ["Debye temperature, longitudinal speed of sound, transverse speed of sound: rev-vdW-DF2, from the elastic constants"], "in_general": "The elastic constants, from strained cells in the ground state's own method, give the speeds and the Debye temperature. Cahill's model gives the conductivity of a glass, and Slack's formula a rough one for the crystal, with no scattering calculated and the anharmonicity guessed from Poisson's ratio. In our test on 51 measured crystals, with r²SCAN's elastic constants, Slack's was typically off by a factor of 2.6, either way. The ground state's own program gives the stresses. Our own scripts fit the elastic constants to them, and apply the published formulas."}, "values": {"longitudinal_sound_speed_of_a_polycrystal_in_km/s": 3.02, "shear_sound_speed_of_a_polycrystal_in_km/s": 1.24, "Debye_mean_of_the_sound_speeds_in_km/s": 1.38, "highest_sound_speed_in_any_direction_in_km/s": 3.27, "lowest_sound_speed_in_any_direction_in_km/s": 1.01, "acoustic_impedance_of_a_polycrystal_in_MRayl": 19.6, "Debye_temperature_from_the_elastic_constants_in_K": 143, "least_lattice_thermal_conductivity_at_300_K_by_Cahill's_model_in_W/(m_K)": 0.36, "lattice_thermal_conductivity_at_300_K_by_Slack's_formula_in_W/(m_K)": 0.7}, "structure": {"cell": {"a": 5.763}, "sites": [["Ag", "4a", 0, 0, 0], ["Br", "4b", 0.5, 0.5, 0.5]], "relaxed_in": "rev-vdW-DF2", "starting_structure": "a measured one from the Crystallography Open Database"}, "notes_on_the_results": {"notes": ["Sound, from the elastic constants by VASP's rev-vdW-DF2: in a polycrystal 3.02 km/s lengthwise and 1.24 in shear, from a bulk modulus of 45.8 GPa, a shear modulus of 10.1 GPa and a density of 6.52 g/cm³. Its acoustic impedance is 19.6 MRayl.", "The three waves' speeds in km/s are 3.27, 1.01 and 1.01 along a. Over all directions they range from 1.01 to 3.27.", "Debye temperature: 143 K, from a mean speed of 1.38 km/s, which is over the single crystal's directions and weights the slowest waves most.", "Cahill's model gives 0.36 W/(m K) at 300 K for the conductivity that its lattice would have as a glass, which is roughly the least that it could have.", "Slack's formula gives 0.71 W/(m K) at 300 K, for 2 atoms in the primitive cell and a Grüneisen parameter of 2.60, which is only guessed from Poisson's ratio, 0.40. No scattering of phonons was calculated."]}, "run_times": {"this_calculation": ["The learned potential PET-OMat, finite-difference Hessian to precondition DFT's relaxation, 2 runs (2 atoms): 1 s each on 4 vCPUs (AMD EPYC).", "VASP, rev-vdW-DF2 relaxation in a fixed cell for the elastic constants, 2 runs (2 atoms, 10×10×10 k-mesh, 1 step): 42 to 73 s each on 16 vCPUs.", "Together these used 31 vCPU-minutes."]}}